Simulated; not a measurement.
{"formula": "PrNiO3", "space_group": "R-3c", "property": "magnetic ground state among collinear orders", "method": {"name": "r²SCAN+U (U = 2.4 eV on Ni)", "program": "our DFT code", "known_error": "On oxides and halides with a U in our tests, it told rightly whether a magnet has a net moment or is an antiferromagnet in 158 of 184, missed measured ordered moments by 0.3 μB on average, and gave an order to 10 of 11 that really have none. Its competing phases and elements may have used one too. Put on one zero, their energies agreed within 0.13 meV per atom in nine of ten, but about one magnetic run in fifty ended in another state."}, "notes": ["The moments are spins alone, and a site's is that within a sphere whose radius is about 0.4 of its atom's shortest bond.", "The polarisation is averaged over about 0.1 eV.", "Pr is calculated as trivalent, with its 4f electrons held in the core, so their moment and levels are left out. Its PAW file is pslibrary's, regenerated with an added f projector that was set by agreement with VASP."], "caution": "Some of these results are doubtful; see the notes after them.", "values": {"magnetic_order_without_4f_moments": "ferromagnetic", "kind_of_order_is_decided_in_this_method": true, "net_moment_without_4f_moments_μB_per_formula_unit": 1.0, "magnetisation_without_4f_moments_T": 0.21, "site_moments_without_4f_moments_μB": {"Ni": 1.18, "O": -0.08}, "spin_polarisation_at_fermi_level_percent_without_4f_moments": 100, "whole_band_gap_of_the_insulating_spin_eV": 2.66, "list_of_orders": [{"order": "parallel spins", "energy_meV_per_magnetic_atom": 0}, {"order": "spins opposed in 1/6 of the Ni–Ni pairs at 3.83 Å and 1/3 at 5.35 Å", "energy_meV_per_magnetic_atom": 39}, {"order": "spins opposed in 1/3 of the Ni–Ni pairs at 3.83 Å and 2/3 at 5.35 Å", "energy_meV_per_magnetic_atom": 119}, {"order": "spins opposed in half of the Ni–Ni pairs at 3.83 Å and 1/3 at 5.35 Å", "energy_meV_per_magnetic_atom": 125}, {"order": "spins opposed in all of the Ni–Ni pairs at 3.83 Å and none at 5.35 Å (0.9 μB on Ni)", "energy_meV_per_magnetic_atom": 446}]}, "structure": {"cell": {"a": 5.477, "c": 12.936}, "sites": [["Pr", "6a", 0, 0, 0.25], ["Ni", "6b", 0, 0, 0], ["O", "18e", 0.4394, 0, 0.25]], "relaxed_in": "r²SCAN+U (U = 2.4 eV on Ni)", "starting_structure": "a calculated one from the Materials Project"}, "ground_state": {"method": "r²SCAN+U", "program": "our DFT code", "energy_above_hull_meV_per_atom": 0}, "notes_on_the_results": {"notes": ["By their coarse meshes of k-points, the list's energies can be several meV off.", "The pairs that O bridges at over 140° are Ni–O–Ni at 3.83 Å (160°).", "This is the lowest state found from eight collinear starts. The list's distances and energies, per Ni, are from rougher runs with fewer k-points, on the structure relaxed from parallel spins. With the two compared states relaxed and with the full k-points, the best other state lies 35 meV per Ni higher. The best other state turns over less often than the simplest orders do, as with two layers up and two down. Against parallel spins, one of the simplest lies at +115 meV per Ni with the full k-points, and any that had only a rougher run may lie lower. The list leaves out further states, from +127 up.", "The Ni ions lie on a symmetry axis and, by a rough count from the net moment, may have their d level partly filled, and no run started from a Jahn–Teller distortion that alternates from ion to ion. So r²SCAN+U could have missed a gap that needs such a distortion, or an order of the orbitals or charges.", "The electrons with a U may settle in several states, and this is the lowest that a search found in this cell.", "It is a half-metal, with its gap in the minority spin.", "The crystal comes out as a metal with its U, which suits insulators: a U favours moments, and an order of charges or orbitals that would open a gap can be missed."]}}